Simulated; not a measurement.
{"formula": "LaPdGa6", "space_group": "P4/mmm", "property": "shifts of the vibrations at Γ with pressure", "method": {"name": "harmonic modes at Γ, from force constants by perturbation theory in r²SCAN, in cells with 2% less and more volume, with the shape and atoms relaxed", "program": "The DFT code, with our own scripts for the modes and their slopes", "known_error": "In our only test on a metal, Sb, the slope was nearly twice the measured one, while in 14 insulators without moments, half of 62 measured slopes, all under 10 cm⁻¹ per GPa, were met within 0.4."}, "notes": ["A Grüneisen parameter is −d ln ν/d ln V, and a slope is that times the frequency over the bulk modulus, both at zero pressure and 0 K.", "In our tests, two codes' Grüneisen parameters differed by up to 0.15 for lines above 170 cm⁻¹, and mostly by up to 0.4 for those from 90 to 150, and none under 90 was compared. For a line near 90 cm⁻¹ that pressure softens fast, they were −5.9 and −4.4.", "In our tests on 20 non-magnetic metals in r²SCAN, 1.5 times the k-points along each axis changed the highest line's Grüneisen parameter by 3% or less in 18, and by 10 and 14% in the other two.", "The k-points can move a metal's low modes far: in our tests a denser mesh raised one by half in one metal, and made a large imaginary one real in another."], "caution": "Some of these results are doubtful; see the notes after them.", "structure": {"cell": {"a": 4.386, "c": 7.888}, "sites": [["La", "1a", 0, 0, 0], ["Pd", "1b", 0, 0, 0.5], ["Ga", "2h", 0.5, 0.5, 0.1536], ["Ga", "4i", 0, 0.5, 0.3298]], "relaxed_in": "r²SCAN", "starting_structure": "a calculated one from the Materials Project"}, "values": {"highest_mode_slope_cm-1_per_GPa": 4.9, "highest_mode_gruneisen_parameter": 1.7, "least_gruneisen_parameter_of_modes_from_50_cm-1": 1.0, "modes": [{"frequency_cm-1": 54, "symmetry": "Eu", "allowed_in": "infrared", "gruneisen_parameter": 1.3, "slope_cm-1_per_GPa": 0.8, "kinetic_energy_and_motion": "Ga 56%, Pd 31%"}, {"frequency_cm-1": 56, "symmetry": "Eg", "allowed_in": "Raman", "gruneisen_parameter": 1.0, "slope_cm-1_per_GPa": 0.6, "kinetic_energy_and_motion": "Ga 100%"}, {"frequency_cm-1": 84, "symmetry": "A2u", "allowed_in": "infrared", "gruneisen_parameter": 3.2, "slope_cm-1_per_GPa": 3.0, "kinetic_energy_and_motion": "La 73%, Pd 20%"}, {"frequency_cm-1": 98, "symmetry": "Eu", "allowed_in": "infrared", "gruneisen_parameter": 2.5, "slope_cm-1_per_GPa": 2.8, "kinetic_energy_and_motion": "La 63%, Ga 37%"}, {"frequency_cm-1": 127, "symmetry": "B2u", "allowed_in": "neither Raman nor infrared", "gruneisen_parameter": 1.9, "slope_cm-1_per_GPa": 2.8, "kinetic_energy_and_motion": "Ga 100%"}, {"frequency_cm-1": 138, "symmetry": "Eg", "allowed_in": "Raman", "gruneisen_parameter": 2.2, "slope_cm-1_per_GPa": 3.5, "kinetic_energy_and_motion": "Ga 100%"}, {"frequency_cm-1": 148, "symmetry": "A2u", "allowed_in": "infrared", "gruneisen_parameter": 1.8, "slope_cm-1_per_GPa": 3.1, "kinetic_energy_and_motion": "Ga 53%, Pd 44%"}, {"frequency_cm-1": 179, "symmetry": "A2u", "allowed_in": "infrared", "gruneisen_parameter": 2.0, "slope_cm-1_per_GPa": 4.1, "kinetic_energy_and_motion": "Ga 76%, Pd 20%"}, {"frequency_cm-1": 182, "symmetry": "B1g", "allowed_in": "Raman", "gruneisen_parameter": 1.05, "slope_cm-1_per_GPa": 2.2, "kinetic_energy_and_motion": "Ga 100%"}, {"frequency_cm-1": 184, "symmetry": "Eu", "allowed_in": "infrared", "gruneisen_parameter": 1.95, "slope_cm-1_per_GPa": 4.1, "kinetic_energy_and_motion": "Ga 78%, Pd 20%"}, {"frequency_cm-1": 192, "symmetry": "Eg", "allowed_in": "Raman", "gruneisen_parameter": 1.87, "slope_cm-1_per_GPa": 4.1, "kinetic_energy_and_motion": "Ga 100%"}, {"frequency_cm-1": 197, "symmetry": "A1g", "allowed_in": "Raman", "gruneisen_parameter": 1.15, "slope_cm-1_per_GPa": 2.6, "kinetic_energy_and_motion": "Ga 100%"}, {"frequency_cm-1": 209, "symmetry": "Eu", "allowed_in": "infrared", "gruneisen_parameter": 2.13, "slope_cm-1_per_GPa": 5.1, "kinetic_energy_and_motion": "Ga 66%, Pd 33%"}, {"frequency_cm-1": 254, "symmetry": "A1g", "allowed_in": "Raman", "gruneisen_parameter": 1.7, "slope_cm-1_per_GPa": 4.9, "kinetic_energy_and_motion": "Ga 100%"}], "bulk_modulus_GPa": 87, "percent_change_of_axes_for_1_percent_of_volume": {"a": 0.38, "c": 0.24}}, "ground_state": {"method": "r²SCAN", "program": "dft", "energy_above_hull_meV_per_atom": 0, "magnetic_order": "none"}, "notes_on_the_results": {"notes": ["If it's really a metal, free electrons largely hide the infrared lines.", "A separate calculation of its harmonic spectrum, by frozen waves, found no imaginary mode at its own wavevectors."]}, "run_times": {"this_property": ["r²SCAN relaxation in a fixed cell, 5 runs (8 atoms, 576 k-points): from 7 s (1 step) to 13 s (3 steps) on 16 vCPUs (AMD EPYC), summing to 45 s.", "r²SCAN DFPT Γ-point phonons with their ground state, 3 runs (8 atoms, 576 k-points): 7.1 to 8.6 min each on 16 vCPUs (AMD EPYC), summing to 24 min.", "Together these used 6.6 vCPU-hours."]}}